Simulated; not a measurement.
{"film": "densified amorphous SiO₂", "gas": "HCl", "bond": "Si–O", "reaction": "Si–O + HCl → Si–Cl + H–O", "method": "Plane-wave PAW DFT in VASP 6.6.1, at Γ, in fixed periodic cells with one molecule and no spin. The learned potential PET-MAD, with D3(BJ), proposed paths from each bond's roomiest sides, chose the bonds that DFT repeats, and chose the optimiser's steps. r²SCAN+rVV10 converged every minimum and saddle on its own forces at 400 eV, and relaxed down both sides of each saddle. Vibrations, and the energies that an outcome or a doubt quotes, are also at those settings. The other energies are single points at those structures, at 600 eV and with harder PAW datasets for most non-metals, in r²SCAN+rVV10, r²SCAN, rev-vdW-DF2 and PBE0-D3(BJ), of which the last three may prefer other structures. The top and the products were also tried as a triplet and with opposed spins, in r²SCAN+rVV10.", "cells": "The film is modelled by 5 periodic cells, with no surface, which were chosen from 12 for a low energy and a wide gap. Each was built from chosen groups, with no dangling bond, by Wooten, Winer and Weaire's bond switching on our own rough springs, at a chosen 2.7 g/cm³, so its chemistry is assumed, and a deposited film has more defects. The learned potential PET-MAD-S 1.6 then relaxed each, with or without a brief anneal, and kept whichever of 40 or more local disturbances lowered it, and r²SCAN+rVV10 relaxed it to zero stress. This record uses 3 of them, with their atoms relaxed again in VASP.", "atoms_in_a_cell": {"Si": 40, "O": 80}, "check_against_measurements": "These reactions missed our check against the literature, which is thin, and covers only H₂O and H₂ at Si–O, Ge–O, Si–Si and Si–N. With zero-point energies, r²SCAN+rVV10's lowest energies of reaction were 0.5 to 1.6 eV under four measured enthalpies, in silica, a sodium silicate and amorphous silicon, with one sign right. That mean error of 1.1 eV, or 530% of their size, misses both our first mark of 35% and the looser 0.3 eV that replaced it. Looking afterwards, we found each measured value between our lowest and typical ones, so these quickly made cells' most strained bonds are probably weaker than those that such measurements see. Only two of three measured orders were right, as H₂ came out harder to free from silicon than from its nitride. Two barriers met their mark of 25% on average, which says little: H₂'s release from silicon was 36% too high, and SiO₂'s typical barrier for H₂O matched a value that a model only extrapolates from the growth of cracks.", "known_errors": "In 14 such reactions of small molecules, all four functionals put the top too low against CCSD(T), by 0.16 to 0.23 eV on average (12 to 18%). So their agreement doesn't bound the error, and a rate may be 10³ to 10⁴ times too high at 25 °C, though tunnelling would raise the true one. Their energies of reaction were 0.03 to 0.05 eV off (4 to 8%). At 26 bonds in films, none of them a sulphide or selenide, our second DFT code agreed in r²SCAN+rVV10 to about 0.01 eV (1 to 2%). So did a 2×2×2 mesh, but for In₂O₃ and silicon's Si–Si, where it was 0.05 to 0.08 eV higher (3 to 13%). The search can miss the molecule's lowest pose near a bond, which leaves a barrier too low. The rest is by the learned potential. In a cell twice as wide, tops moved by 0.05 eV on average (3%) and products by 0.08 eV (13%), mostly down. The choice of random bonds leaves a typical value unsure by about 0.2 eV (11% of a top, and 27% of an energy of reaction), and a lowest value depends on these cells' few most strained bonds. In eight cases of silicon's compounds with no metal, a search with twice the effort moved no lowest or median top or energy of reaction by over 0.07 eV (7% of their mean size).", "definitions": "The molecule H–Y splits across one of the film's bonds M–X, to give M–Y and X–H. Here M is Si, X is O, and Y is the molecule's Cl. Energies over the free gas include the strain of making room in a cell of fixed volume, which a surface would spare, and which can outweigh the bonds' own energies in a dense film or for a large molecule. The molecule reacts alone, inside the film. A second molecule, a surface, a charge or a radical can lower the barrier greatly. Other reactions, as where H goes to an atom that isn't bonded to M, weren't searched, and may be easier or end lower. These products too may lie lower once they have moved further apart. The top is the path's highest saddle, and the barrier counts from the lowest minimum found before it, which is usually the intact molecule near the bond or bound to M. Its way through the film to that minimum isn't included, and may be the slower step. The potential also proposed other forms of the molecule and of the products near the path's two ends, and the ways between those and the path weren't followed. The energy of reaction is that of the products' lowest form found. Where the film relaxed lower once the gas was taken away, energies count from that. Rates are for one bond, by harmonic transition-state theory, with no tunnelling or back reaction. Only the molecule, M, X and X's own H vibrate, none more softly than 60 cm⁻¹. A prefactor goes with the barrier as given, and so holds the zero-point term. The rate at 1 bar is the rate once there times the chance that a molecule is there, in equilibrium with an ideal gas, and free energies have each gas at 1 bar. The film needn't last at these temperatures.", "search": "The cells have 480 such bonds. The potential searched 24 at random, and 24 more whose tops or products were their cell's lowest in a quicker look at the rest. At the random ones it found a saddle at 20 and products that didn't last at 4. Those counts aren't DFT's.", "summary_eV": {"the lowest top over the free gas": {"r²SCAN+rVV10": 0.62, "r²SCAN": 0.94, "rev-vdW-DF2": 0.74, "PBE0-D3(BJ)": 0.68, "note": "The path's stretches weren't all joined by saddles' own descents, so it may have a further hump."}, "the barrier at the bond with the lowest top": {"r²SCAN+rVV10": 0.62, "r²SCAN": 0.63, "rev-vdW-DF2": 0.61, "PBE0-D3(BJ)": 0.62, "note": "The path's stretches weren't all joined by saddles' own descents, so it may have a further hump."}, "the lowest energy of reaction": {"r²SCAN+rVV10": -0.31, "r²SCAN": 0.01, "rev-vdW-DF2": -0.04, "PBE0-D3(BJ)": -0.33}, "a typical top over the free gas": {"r²SCAN+rVV10": 2.33, "r²SCAN": 2.68, "rev-vdW-DF2": 2.34, "PBE0-D3(BJ)": 2.4, "note": "It's over 3 bonds. M and X stay bonded at 2 of them."}, "a typical barrier": {"r²SCAN+rVV10": 1.21, "r²SCAN": 1.21, "rev-vdW-DF2": 1.16, "PBE0-D3(BJ)": 1.2, "note": "It's over 3 bonds. M and X stay bonded at 2 of them."}, "a typical energy of reaction": {"r²SCAN+rVV10": 1.85, "r²SCAN": 2.2, "rev-vdW-DF2": 1.88, "PBE0-D3(BJ)": 1.88, "note": "It's over 3 bonds. M and X stay bonded at 2 of them."}}, "methods_agree_on": {"the sign of the lowest energy of reaction": false, "the sign of a typical energy of reaction": true, "the order of the bonds' tops": true, "the order of their energies of reaction": true}, "bonds": [{"cell": 1, "atoms_M_and_X": [30, 107], "chosen_for": "low products", "outcome": "The path has one saddle. The barrier counts from another minimum of the molecule's, which lies 0.08 eV under the path's start.", "over_the_free_gas_and_the_bare_film_eV": {"before the top": {"r²SCAN+rVV10": 0.49, "r²SCAN": 0.83, "rev-vdW-DF2": 0.62, "PBE0-D3(BJ)": 0.56}, "top": {"r²SCAN+rVV10": 1.1, "r²SCAN": 1.44, "rev-vdW-DF2": 1.18, "PBE0-D3(BJ)": 1.14}, "products": {"r²SCAN+rVV10": -0.31, "r²SCAN": 0.01, "rev-vdW-DF2": -0.04, "PBE0-D3(BJ)": -0.33}}, "barrier_eV": {"r²SCAN+rVV10": 0.61, "r²SCAN": 0.6, "rev-vdW-DF2": 0.56, "PBE0-D3(BJ)": 0.58}, "r²SCAN+rVV10": {"zero-point_energies_to_add_eV": {"before the top": 0.07, "top": 0.0, "products": 0.13}, "top's_imaginary_wavenumber_with_the_rest_of_the_film_held_per_cm": 419, "bare_film": {"M's_neighbours_Å": "O 1.61, O 1.62, O 1.63, O 1.65", "X's_neighbours_Å": "Si 1.64, Si 1.65", "angles_at_X_from_M_degrees": [123], "distances_Å": {"M–X": 1.65}, "Bader_charges": {"M": 3.26, "X": -1.62}, "gap_at_Γ_eV": {"r²SCAN+rVV10": 6.28, "PBE0-D3(BJ)": 8.34}}, "before the top": {"distances_Å": {"M–X": 1.65, "M–Y": 3.54, "Y–H": 1.29, "X–H": 3.0}, "Bader_charges": {"M": 3.26, "X": -1.63, "Y": -0.32, "H": 0.32}, "Y's_neighbours_Å": "H 1.29", "gap_at_Γ_eV": {"r²SCAN+rVV10": 5.72, "PBE0-D3(BJ)": 7.62}}, "top": {"distances_Å": {"M–X": 1.78, "M–Y": 2.49, "Y–H": 1.4, "X–H": 1.4}, "Bader_charges": {"M": 3.22, "X": -1.57, "Y": -0.52, "H": 0.5}, "gap_at_Γ_eV": {"r²SCAN+rVV10": 5.97, "PBE0-D3(BJ)": 7.9}}, "products": {"distances_Å": {"M–X": 2.78, "M–Y": 2.04, "Y–H": 2.9, "X–H": 0.97}, "Bader_charges": {"M": 3.2, "X": -1.48, "Y": -0.76, "H": 0.68}, "Y's_neighbours_Å": "Si 2.04", "gap_at_Γ_eV": {"r²SCAN+rVV10": 6.1, "PBE0-D3(BJ)": 8.0}}, "atoms_about_M_at_the_top_Å": "Si(M) 0.00 0.00 0.00; O 0.98 1.29 -0.02; O 0.49 -1.54 -0.23; O -0.72 0.27 -1.45; O(X) 0.02 -0.16 1.78; H(H) -1.39 -0.12 1.80; Cl(Y) -2.36 -0.01 0.80; Si 1.26 -0.75 2.67; O 2.58 -0.61 1.74; O -2.62 -1.56 -1.52; O 1.04 -2.27 3.12; O -0.02 2.17 3.54; O 1.50 0.15 4.00; O -3.23 0.76 3.23", "rates": {"25 °C": {"log10_prefactor_per_s": 13.8, "log10_rate_once_there_per_s": 3.4, "log10_rate_at_1_bar_per_s": -13.3, "its_range_over_the_methods": [-18.9, -13.3], "free_energy_of_reaction_eV": 0.26}, "400 °C": {"log10_prefactor_per_s": 13.2, "log10_rate_once_there_per_s": 8.6, "log10_rate_at_1_bar_per_s": -2.9, "its_range_over_the_methods": [-5.4, -2.9], "free_energy_of_reaction_eV": 0.81}, "900 °C": {"log10_prefactor_per_s": 13.0, "log10_rate_once_there_per_s": 10.3, "log10_rate_at_1_bar_per_s": 0.8, "its_range_over_the_methods": [-0.6, 0.8], "free_energy_of_reaction_eV": 1.51}}}}, {"cell": 2, "atoms_M_and_X": [3, 58], "chosen_for": "being typical", "outcome": "The path has one saddle. The barrier counts from another minimum of the molecule's, which lies 0.18 eV under the path's start. M and X stay bonded in the products.", "over_the_free_gas_and_the_bare_film_eV": {"before the top": {"r²SCAN+rVV10": 0.71, "r²SCAN": 1.05, "rev-vdW-DF2": 0.84, "PBE0-D3(BJ)": 0.75}, "top": {"r²SCAN+rVV10": 2.17, "r²SCAN": 2.52, "rev-vdW-DF2": 2.19, "PBE0-D3(BJ)": 2.26}, "products": {"r²SCAN+rVV10": 1.86, "r²SCAN": 2.2, "rev-vdW-DF2": 1.9, "PBE0-D3(BJ)": 1.9}}, "barrier_eV": {"r²SCAN+rVV10": 1.46, "r²SCAN": 1.47, "rev-vdW-DF2": 1.35, "PBE0-D3(BJ)": 1.51}, "r²SCAN+rVV10": {"zero-point_energies_to_add_eV": {"before the top": 0.09, "top": 0.01, "products": 0.14}, "top's_imaginary_wavenumber_with_the_rest_of_the_film_held_per_cm": 515, "bare_film": {"M's_neighbours_Å": "O 1.62, O 1.62, O 1.63, O 1.63", "X's_neighbours_Å": "Si 1.62, Si 1.62", "angles_at_X_from_M_degrees": [139], "distances_Å": {"M–X": 1.62}, "Bader_charges": {"M": 3.27, "X": -1.64}, "gap_at_Γ_eV": {"r²SCAN+rVV10": 6.2, "PBE0-D3(BJ)": 8.25}}, "before the top": {"distances_Å": {"M–X": 1.62, "M–Y": 3.93, "Y–H": 1.29, "X–H": 4.78}, "Bader_charges": {"M": 3.27, "X": -1.64, "Y": -0.35, "H": 0.36}, "Y's_neighbours_Å": "H 1.29", "gap_at_Γ_eV": {"r²SCAN+rVV10": 5.54, "PBE0-D3(BJ)": 7.42}}, "top": {"distances_Å": {"M–X": 1.75, "M–Y": 2.53, "Y–H": 1.69, "X–H": 1.14}, "Bader_charges": {"M": 3.25, "X": -1.55, "Y": -0.65, "H": 0.59}, "gap_at_Γ_eV": {"r²SCAN+rVV10": 4.95, "PBE0-D3(BJ)": 6.79}}, "products": {"distances_Å": {"M–X": 1.8, "M–Y": 2.19, "Y–H": 2.58, "X–H": 1.01}, "Bader_charges": {"M": 3.23, "X": -1.56, "Y": -0.76, "H": 0.7}, "Y's_neighbours_Å": "Si 2.19", "gap_at_Γ_eV": {"r²SCAN+rVV10": 4.92, "PBE0-D3(BJ)": 6.77}}, "atoms_about_M_at_the_top_Å": "Si(M) 0.00 0.00 0.00; O 0.19 0.91 -1.33; O -0.77 1.06 0.95; O -0.44 -1.46 -0.55; O(X) 1.66 0.02 0.54; H(H) 1.37 -0.55 1.50; Cl(Y) 0.00 -1.21 2.22; Si 2.85 1.23 0.44; O 2.17 2.69 0.66; O 3.46 1.26 -1.08; O 2.43 -2.67 1.46; O 3.83 0.78 1.63; O 1.53 -2.63 4.00; Si 0.61 -1.88 5.07", "rates": {"25 °C": {"log10_prefactor_per_s": 13.9, "log10_rate_once_there_per_s": -10.8, "log10_rate_at_1_bar_per_s": -31.7, "its_range_over_the_methods": [-37.6, -31.7], "free_energy_of_reaction_eV": 2.45}, "400 °C": {"log10_prefactor_per_s": 13.3, "log10_rate_once_there_per_s": 2.3, "log10_rate_at_1_bar_per_s": -11.2, "its_range_over_the_methods": [-13.8, -11.2], "free_energy_of_reaction_eV": 3.06}, "900 °C": {"log10_prefactor_per_s": 13.1, "log10_rate_once_there_per_s": 6.8, "log10_rate_at_1_bar_per_s": -4.1, "its_range_over_the_methods": [-5.6, -4.1], "free_energy_of_reaction_eV": 3.85}}}}, {"cell": 2, "atoms_M_and_X": [36, 105], "chosen_for": "a low top", "outcome": "The path has one saddle. With the rest of the film held, the reacting atoms have no unstable vibration at the top, so their softest stands in for it, and any rate is rougher.", "over_the_free_gas_and_the_bare_film_eV": {"before the top": {"r²SCAN+rVV10": -0.44, "r²SCAN": -0.13, "rev-vdW-DF2": -0.34, "PBE0-D3(BJ)": -0.39}, "top": {"r²SCAN+rVV10": 0.74, "r²SCAN": 1.04, "rev-vdW-DF2": 0.84, "PBE0-D3(BJ)": 0.76}, "products": {"r²SCAN+rVV10": 0.37, "r²SCAN": 0.67, "rev-vdW-DF2": 0.65, "PBE0-D3(BJ)": 0.34}}, "barrier_eV": {"r²SCAN+rVV10": 1.18, "r²SCAN": 1.17, "rev-vdW-DF2": 1.18, "PBE0-D3(BJ)": 1.15}, "r²SCAN+rVV10": {"zero-point_energies_to_add_eV": {"before the top": 0.05, "top": 0.12, "products": 0.14}, "bare_film": {"M's_neighbours_Å": "O 1.61, O 1.63, O 1.65, O 1.65", "X's_neighbours_Å": "Si 1.64, Si 1.65", "angles_at_X_from_M_degrees": [116], "distances_Å": {"M–X": 1.65}, "Bader_charges": {"M": 3.26, "X": -1.62}, "gap_at_Γ_eV": {"r²SCAN+rVV10": 6.2, "PBE0-D3(BJ)": 8.25}}, "before the top": {"distances_Å": {"M–X": 1.65, "M–Y": 3.6, "Y–H": 1.29, "X–H": 2.82}, "Bader_charges": {"M": 3.26, "X": -1.62, "Y": -0.34, "H": 0.34}, "Y's_neighbours_Å": "H 1.29", "gap_at_Γ_eV": {"r²SCAN+rVV10": 5.94, "PBE0-D3(BJ)": 7.8}}, "top": {"distances_Å": {"M–X": 2.2, "M–Y": 2.13, "Y–H": 2.44, "X–H": 0.97}, "Bader_charges": {"M": 3.18, "X": -1.48, "Y": -0.74, "H": 0.67}, "gap_at_Γ_eV": {"r²SCAN+rVV10": 5.62, "PBE0-D3(BJ)": 7.5}}, "products": {"distances_Å": {"M–X": 3.41, "M–Y": 2.01, "Y–H": 3.59, "X–H": 0.97}, "Bader_charges": {"M": 3.2, "X": -1.48, "Y": -0.75, "H": 0.67}, "Y's_neighbours_Å": "Si 2.01", "gap_at_Γ_eV": {"r²SCAN+rVV10": 5.88, "PBE0-D3(BJ)": 7.81}}, "atoms_about_M_at_the_top_Å": "Si(M) 0.00 0.00 0.00; O 0.42 -1.50 -0.46; O 1.22 0.99 -0.42; O 0.19 0.16 1.65; Cl(Y) -1.25 0.71 -1.57; O(X) -2.04 -0.63 0.54; H(H) -2.69 0.04 0.27; Si 1.83 1.53 -1.81; Si -2.26 -1.48 1.92; O -1.27 -2.72 1.64; O -1.74 -0.59 3.16; O -4.08 1.45 1.49; O -3.82 -1.75 2.15", "rates": {"25 °C": {"log10_prefactor_per_s": 10.9, "log10_rate_once_there_per_s": -9.0, "log10_rate_at_1_bar_per_s": -9.4, "its_range_over_the_methods": [-14.4, -9.4], "free_energy_of_reaction_eV": 0.94}, "400 °C": {"log10_prefactor_per_s": 11.5, "log10_rate_once_there_per_s": 2.7, "log10_rate_at_1_bar_per_s": -1.2, "its_range_over_the_methods": [-3.5, -1.2], "free_energy_of_reaction_eV": 1.5}, "900 °C": {"log10_prefactor_per_s": 11.6, "log10_rate_once_there_per_s": 6.6, "log10_rate_at_1_bar_per_s": 1.7, "its_range_over_the_methods": [0.4, 1.7], "free_energy_of_reaction_eV": 2.2}}}}, {"cell": 3, "atoms_M_and_X": [3, 86], "chosen_for": "being typical", "outcome": "The path has 2 saddles. The barrier counts from another minimum of the molecule's, which lies 0.77 eV under the path's start. With the rest of the film held, the reacting atoms have no unstable vibration at the top, so their softest stands in for it, and any rate is rougher.", "over_the_free_gas_and_the_bare_film_eV": {"before the top": {"r²SCAN+rVV10": 1.33, "r²SCAN": 1.69, "rev-vdW-DF2": 1.36, "PBE0-D3(BJ)": 1.46}, "top": {"r²SCAN+rVV10": 2.58, "r²SCAN": 2.93, "rev-vdW-DF2": 2.6, "PBE0-D3(BJ)": 2.62}, "products": {"r²SCAN+rVV10": 1.91, "r²SCAN": 2.25, "rev-vdW-DF2": 1.95, "PBE0-D3(BJ)": 1.94}}, "barrier_eV": {"r²SCAN+rVV10": 1.26, "r²SCAN": 1.24, "rev-vdW-DF2": 1.24, "PBE0-D3(BJ)": 1.16}, "r²SCAN+rVV10": {"zero-point_energies_to_add_eV": {"before the top": 0.07, "top": 0.14, "products": 0.15}, "each_step's_start,_saddle_and_end_over_the_path's_start,_at_the_search's_settings,_eV": [[0.0, 0.56, 0.49], [0.49, 0.57, -0.1]], "bare_film": {"M's_neighbours_Å": "O 1.60, O 1.62, O 1.62, O 1.63", "X's_neighbours_Å": "Si 1.62, Si 1.62", "angles_at_X_from_M_degrees": [137], "distances_Å": {"M–X": 1.62}, "Bader_charges": {"M": 3.27, "X": -1.63}, "gap_at_Γ_eV": {"r²SCAN+rVV10": 6.13, "PBE0-D3(BJ)": 8.19}}, "before the top": {"distances_Å": {"M–X": 1.62, "M–Y": 5.07, "Y–H": 1.33, "X–H": 4.51}, "Bader_charges": {"M": 3.27, "X": -1.63, "Y": -0.46, "H": 0.43}, "Y's_neighbours_Å": "H 1.33", "gap_at_Γ_eV": {"r²SCAN+rVV10": 5.48, "PBE0-D3(BJ)": 7.39}}, "top": {"distances_Å": {"M–X": 1.98, "M–Y": 2.13, "Y–H": 2.03, "X–H": 0.99}, "Bader_charges": {"M": 3.21, "X": -1.51, "Y": -0.74, "H": 0.67}, "gap_at_Γ_eV": {"r²SCAN+rVV10": 5.11, "PBE0-D3(BJ)": 6.98}}, "products": {"distances_Å": {"M–X": 2.29, "M–Y": 2.06, "Y–H": 3.48, "X–H": 0.97}, "Bader_charges": {"M": 3.2, "X": -1.46, "Y": -0.74, "H": 0.65}, "Y's_neighbours_Å": "Si 2.06", "gap_at_Γ_eV": {"r²SCAN+rVV10": 5.66, "PBE0-D3(BJ)": 7.58}}, "atoms_about_M_at_the_top_Å": "Si(M) 0.00 0.00 0.00; O -1.17 -0.09 1.13; O 0.81 1.35 0.53; O -0.47 0.51 -1.51; O(X) 1.56 -0.93 0.79; Cl(Y) -0.21 -1.99 -0.72; H(H) 1.23 -1.86 0.72; Si 3.21 -0.84 0.49; O 3.52 0.49 -0.35; O -0.73 -3.40 1.68; O -1.60 -1.43 -3.25; O 3.62 -2.17 -0.33; O 3.84 -0.84 1.96; O 0.43 -3.43 -2.85; O -0.56 -4.71 -0.52", "rates": {"25 °C": {"log10_prefactor_per_s": 11.1, "log10_rate_once_there_per_s": -10.1, "log10_rate_at_1_bar_per_s": -41.1, "its_range_over_the_methods": [-47.0, -41.1], "free_energy_of_reaction_eV": 2.5}, "400 °C": {"log10_prefactor_per_s": 11.8, "log10_rate_once_there_per_s": 2.4, "log10_rate_at_1_bar_per_s": -15.6, "its_range_over_the_methods": [-18.3, -15.6], "free_energy_of_reaction_eV": 3.09}, "900 °C": {"log10_prefactor_per_s": 12.0, "log10_rate_once_there_per_s": 6.6, "log10_rate_at_1_bar_per_s": -6.9, "its_range_over_the_methods": [-8.4, -6.9], "free_energy_of_reaction_eV": 3.83}}}}, {"cell": 3, "atoms_M_and_X": [14, 120], "chosen_for": "a low top", "outcome": "The path has one saddle. With the rest of the film held, the reacting atoms have no unstable vibration at the top, so their softest stands in for it, and any rate is rougher.", "over_the_free_gas_and_the_bare_film_eV": {"before the top": {"r²SCAN+rVV10": 0.0, "r²SCAN": 0.32, "rev-vdW-DF2": 0.14, "PBE0-D3(BJ)": 0.06}, "top": {"r²SCAN+rVV10": 0.62, "r²SCAN": 0.94, "rev-vdW-DF2": 0.74, "PBE0-D3(BJ)": 0.68}, "products": {"r²SCAN+rVV10": 0.34, "r²SCAN": 0.66, "rev-vdW-DF2": 0.55, "PBE0-D3(BJ)": 0.31}}, "barrier_eV": {"r²SCAN+rVV10": 0.62, "r²SCAN": 0.63, "rev-vdW-DF2": 0.61, "PBE0-D3(BJ)": 0.62}, "r²SCAN+rVV10": {"zero-point_energies_to_add_eV": {"before the top": 0.06, "top": 0.06, "products": 0.15}, "bare_film": {"M's_neighbours_Å": "O 1.61, O 1.63, O 1.64, O 1.64", "X's_neighbours_Å": "Si 1.64, Si 1.65", "angles_at_X_from_M_degrees": [133], "distances_Å": {"M–X": 1.64}, "Bader_charges": {"M": 3.26, "X": -1.63}, "gap_at_Γ_eV": {"r²SCAN+rVV10": 6.13, "PBE0-D3(BJ)": 8.19}}, "before the top": {"distances_Å": {"M–X": 1.66, "M–Y": 3.16, "Y–H": 1.29, "X–H": 1.87}, "Bader_charges": {"M": 3.26, "X": -1.63, "Y": -0.36, "H": 0.36}, "Y's_neighbours_Å": "H 1.29", "gap_at_Γ_eV": {"r²SCAN+rVV10": 5.92, "PBE0-D3(BJ)": 7.79}}, "top": {"distances_Å": {"M–X": 1.8, "M–Y": 2.54, "Y–H": 1.74, "X–H": 1.07}, "Bader_charges": {"M": 3.22, "X": -1.56, "Y": -0.68, "H": 0.63}, "gap_at_Γ_eV": {"r²SCAN+rVV10": 5.2, "PBE0-D3(BJ)": 6.99}}, "products": {"distances_Å": {"M–X": 2.89, "M–Y": 2.04, "Y–H": 2.66, "X–H": 0.97}, "Bader_charges": {"M": 3.18, "X": -1.49, "Y": -0.74, "H": 0.68}, "Y's_neighbours_Å": "Si 2.04", "gap_at_Γ_eV": {"r²SCAN+rVV10": 5.69, "PBE0-D3(BJ)": 7.6}}, "atoms_about_M_at_the_top_Å": "Si(M) 0.00 0.00 0.00; O -0.70 -0.88 -1.14; O -0.94 1.17 0.63; O 0.12 -0.99 1.33; O(X) 1.77 0.01 -0.32; H(H) 1.75 0.75 -1.09; Cl(Y) 0.50 1.74 -1.78; Si -2.52 1.00 0.98; Si 1.03 -2.31 1.50; Si 3.17 -0.59 0.45; O 2.58 -1.76 1.39; O 1.87 -2.46 -1.98; O 3.74 0.69 1.21; O 2.89 3.11 0.30; O 4.30 -1.11 -0.54; O 3.68 2.07 -2.06", "rates": {"25 °C": {"log10_prefactor_per_s": 12.2, "log10_rate_once_there_per_s": 1.7, "log10_rate_at_1_bar_per_s": -6.3, "its_range_over_the_methods": [-11.7, -6.3], "free_energy_of_reaction_eV": 0.93}, "400 °C": {"log10_prefactor_per_s": 12.1, "log10_rate_once_there_per_s": 7.5, "log10_rate_at_1_bar_per_s": 0.0, "its_range_over_the_methods": [-2.4, 0.0], "free_energy_of_reaction_eV": 1.5}, "900 °C": {"log10_prefactor_per_s": 12.1, "log10_rate_once_there_per_s": 9.4, "log10_rate_at_1_bar_per_s": 2.2, "its_range_over_the_methods": [0.9, 2.2], "free_energy_of_reaction_eV": 2.23}}}, "doubts": ["Some of these results are doubtful; see the notes after them."], "notes_on_the_results": {"doubts": ["The path's stretches weren't all joined by saddles' own descents, so it may have a further hump."]}}, {"cell": 3, "atoms_M_and_X": [28, 115], "chosen_for": "being typical", "outcome": "The path has one saddle. The barrier counts from another minimum of the molecule's, which lies 0.08 eV under the path's start. M and X stay bonded in the products.", "over_the_free_gas_and_the_bare_film_eV": {"before the top": {"r²SCAN+rVV10": 1.32, "r²SCAN": 1.65, "rev-vdW-DF2": 1.33, "PBE0-D3(BJ)": 1.39}, "top": {"r²SCAN+rVV10": 2.23, "r²SCAN": 2.58, "rev-vdW-DF2": 2.22, "PBE0-D3(BJ)": 2.33}, "products": {"r²SCAN+rVV10": 1.79, "r²SCAN": 2.14, "rev-vdW-DF2": 1.78, "PBE0-D3(BJ)": 1.81}}, "barrier_eV": {"r²SCAN+rVV10": 0.91, "r²SCAN": 0.93, "rev-vdW-DF2": 0.89, "PBE0-D3(BJ)": 0.94}, "r²SCAN+rVV10": {"zero-point_energies_to_add_eV": {"before the top": 0.09, "top": 0.08, "products": 0.17}, "top's_imaginary_wavenumber_with_the_rest_of_the_film_held_per_cm": 128, "bare_film": {"M's_neighbours_Å": "O 1.60, O 1.62, O 1.63, O 1.64", "X's_neighbours_Å": "Si 1.63, Si 1.65", "angles_at_X_from_M_degrees": [124], "distances_Å": {"M–X": 1.63}, "Bader_charges": {"M": 3.24, "X": -1.63}, "gap_at_Γ_eV": {"r²SCAN+rVV10": 6.13, "PBE0-D3(BJ)": 8.19}}, "before the top": {"distances_Å": {"M–X": 1.62, "M–Y": 3.36, "Y–H": 1.3, "X–H": 3.01}, "Bader_charges": {"M": 3.24, "X": -1.64, "Y": -0.36, "H": 0.36}, "Y's_neighbours_Å": "H 1.30", "gap_at_Γ_eV": {"r²SCAN+rVV10": 5.45, "PBE0-D3(BJ)": 7.35}}, "top": {"distances_Å": {"M–X": 1.79, "M–Y": 2.63, "Y–H": 1.66, "X–H": 1.07}, "Bader_charges": {"M": 3.2, "X": -1.56, "Y": -0.66, "H": 0.61}, "gap_at_Γ_eV": {"r²SCAN+rVV10": 5.21, "PBE0-D3(BJ)": 7.01}}, "products": {"distances_Å": {"M–X": 2.0, "M–Y": 2.1, "Y–H": 2.46, "X–H": 0.98}, "Bader_charges": {"M": 3.2, "X": -1.53, "Y": -0.75, "H": 0.67}, "Y's_neighbours_Å": "Si 2.10", "gap_at_Γ_eV": {"r²SCAN+rVV10": 5.41, "PBE0-D3(BJ)": 7.3}}, "atoms_about_M_at_the_top_Å": "Si(M) 0.00 0.00 0.00; O 1.33 -0.49 0.75; O -1.08 0.22 1.18; O 0.41 1.47 -0.64; O(X) -1.24 -0.41 -1.23; H(H) -0.79 -1.31 -1.57; Cl(Y) 0.04 -2.51 -0.76; Si -2.33 1.26 1.04; Si -0.73 2.61 -0.96; Si 1.88 -0.10 2.21; Si -2.86 -0.82 -0.83; O -3.34 0.54 -0.08; O -1.51 2.08 -2.28; O 1.30 -0.92 -3.10; O -2.97 -2.01 0.25; O -0.01 -3.27 2.06; Si -1.25 1.27 -3.66; O -1.60 -0.31 -3.81; O -3.35 -1.37 -2.27; O 2.19 -3.82 0.80; O 2.49 -3.30 -1.89; Si -2.58 -1.60 -3.72; O -1.61 -2.91 -3.71; O -0.31 -4.99 -2.35", "rates": {"25 °C": {"log10_prefactor_per_s": 12.8, "log10_rate_once_there_per_s": -2.6, "log10_rate_at_1_bar_per_s": -34.0, "its_range_over_the_methods": [-39.9, -33.7], "free_energy_of_reaction_eV": 2.42}, "400 °C": {"log10_prefactor_per_s": 12.7, "log10_rate_once_there_per_s": 5.9, "log10_rate_at_1_bar_per_s": -12.4, "its_range_over_the_methods": [-15.1, -12.3], "free_energy_of_reaction_eV": 3.04}, "900 °C": {"log10_prefactor_per_s": 12.7, "log10_rate_once_there_per_s": 8.7, "log10_rate_at_1_bar_per_s": -5.0, "its_range_over_the_methods": [-6.5, -4.9], "free_energy_of_reaction_eV": 3.83}}}}], "run_times": ["r²SCAN+rVV10 relaxation of the film alone, in VASP, 3 runs (120 atoms): 220 to 468 s each on 16 vCPUs (AMD EPYC).", "a search for the reaction's paths with the learned potential PET-MAD and D3(BJ), 3 runs (122 atoms): 2,863 to 4,021 s each on 8 vCPUs (Intel Xeon).", "r²SCAN+rVV10 search for the saddle and its two sides, in VASP, with the learned potential PET-MAD choosing the steps, 6 runs (122 atoms): 1,491 to 7,077 s each on 16 vCPUs (AMD EPYC, Intel Xeon).", "r²SCAN+rVV10 relaxation of the products, in VASP, with the learned potential PET-MAD choosing the steps, 6 runs (122 atoms): 180 to 641 s each on 16 vCPUs (AMD EPYC, Intel Xeon).", "single points in r²SCAN+rVV10, then rev-vdW-DF2, then r²SCAN, then PBE0-D3(BJ), in VASP, 22 runs (2 to 122 atoms): 176 to 3,394 s each on 16 vCPUs (AMD EPYC, Intel Xeon).", "r²SCAN+rVV10 vibrations of the reacting atoms, by finite differences, in VASP, 24 runs (120 to 122 atoms): 638 to 4,396 s each on 16 vCPUs (AMD EPYC, Intel Xeon).", "r²SCAN+rVV10 single points with no spin, opposed spins and as a triplet, in VASP, 12 runs (122 atoms): 664 to 3,054 s each on 16 vCPUs (AMD EPYC, Intel Xeon).", "r²SCAN+rVV10 relaxation of the film once the gas is taken out, in VASP, with the learned potential PET-MAD choosing the steps, 6 runs (120 atoms): 278 to 558 s each on 16 vCPUs (AMD EPYC, Intel Xeon).", "r²SCAN+rVV10 relaxation and vibrations of the free gas, in VASP (2 atoms): 303 s on 16 vCPUs (Intel Xeon)."]}